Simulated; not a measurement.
{"title": "Selective deposition: H₂ [hydrogen] on what RuCpEt(CO)₂ [dicarbonyl(cyclopentadienyl)(ethyl)ruthenium] leaves on amorphous TiO₂ with 4.1 OH per nm²", "notation": "A star marks what is bound to the surface. Cp is cyclopentadienyl, Et is ethyl and CO is carbonyl. Where an atom is called the face's, it may be the fragment's.", "series": [{"series": "Selective deposition: H₂ [hydrogen] on what RuCpEt(CO)₂ [dicarbonyl(cyclopentadienyl)(ethyl)ruthenium] leaves on each surface", "what_changes": "the surface"}, {"series": "Selective deposition: H₂ [hydrogen] on what each precursor leaves on amorphous TiO₂ with 4.1 OH per nm²", "what_changes": "the precursor"}, {"series": "Selective deposition: each co-reactant on what RuCpEt(CO)₂ [dicarbonyl(cyclopentadienyl)(ethyl)ruthenium] leaves on amorphous TiO₂ with 4.1 OH per nm²", "what_changes": "the co-reactant"}], "method": {"slab": "The slab is a free film of fixed area, which a learned potential quenched from the melt and r²SCAN+rVV10 relaxed. Its lower part is held, and its back is bare. r²SCAN+rVV10 chose the places of three split water molecules on top, and found none of the potential's annealed forms lower. It carries the product of the fastest first reaction that was found, O–H* + RuCpEt(CO)₂ → O–Ru(C₅H₅)(CO)₂* + C₂H₆. For this record DFT relaxed all but the 47 held atoms of the slab's 131 (RuTi₃₆C₇H₁₀O₇₇), in a periodic cell of 13.00 by 13.00 Å at 120° (1.46 nm²) that is 30 Å high.", "dft": "Plane-wave PAW DFT, with a cutoff of 540 eV (around which the plane waves fade out), the Γ point alone, Gaussian smearing of 0.01 eV and a dipole correction. Each gas is one molecule in a box, at the same cutoff. Structures were converged on r²SCAN+rVV10's own forces, to 0.03 eV/Å unless a doubt says otherwise, by our optimiser, in which a learned potential only chooses the next point. Each energy is then a single point with a search for lower electronic states, magnetic ones included. The values in HSE06-D3(BJ), optB88-vdW, rev-vdW-DF2 and ωB97M-V are such single points on r²SCAN+rVV10's structures, and not those methods' own minima or saddles.", "search_for_poses": "The bound state is the lowest unreacted one that the searches for reactions met, so only places near the reacting sites were tried.", "search_for_reactions": "The sorts of reaction were chosen by rule, from the molecule's groups and the face's sites. Each was searched with the potential PET-MAD (PET-MAD-S 1.6, learned from r²SCAN without spin), with D3(BJ) added, from many docked starts at a few sites of each kind, by climbing from half-made bonds and by driving them. A second search with a learned potential proposed further paths. DFT followed the likeliest paths of the likeliest sorts, going by their tops and by how firmly their products are held. A product is its own path's, and a lower one may lie at another site. A saddle has a negative curvature in DFT, and was followed down on both sides. No barrier was searched for between the gas, the bound state and a path's own start. A lower path, or another reaction altogether, may exist.", "warnings": "The optimiser's points go through the program's interface for dynamics, which can warn of a trajectory's energy whenever the search jumps to an unrelated structure. A real change of electronic state at a given structure shows against its single point, and is then listed as a doubt.", "states": "All of these are r²SCAN+rVV10's, unless a key names another method. An atom's number is its place in the cell, and a bonded neighbour is any atom within about 1.3 times the sum of the covalent radii, which at a saddle can be a mere contact. Energies count from the surface before the step, with any arriving gas far away. An imaginary wavenumber is from DFT's curvature along a direction that the optimiser's model gave, so its size is a lower limit. A slab's gap and edges are those of the whole thin slab at its k-points, surface states and underside included, so they aren't the material's own. Where a molecule has no bound empty level, its LUMO is a state of its box. The dipole is the whole cell's, and is positive where its positive end is on top. Lists of vibrations hold the other atoms still, and so can give a smaller imaginary one. Positions are those of the molecule and the atoms that hold it, with the vacuum along +z."}, "known_errors": ["This method's transition states missed our check against measurements: r²SCAN+rVV10 put 18 of 19, mostly of small molecules on silicon and metals, lower against the gas than experiments do, and was off by 0.38 eV on average (76% of their mean size, or 3.7 decades in a rate at 250 °C), and rev-vdW-DF2 by 0.30 eV (59%). A second check judged r²SCAN+rVV10's mean errors by pass marks that we fixed beforehand. Its measurements are mostly of small molecules, and its desorptions mostly of weakly bound ones, near 200 K. The 55 free-energy barriers to desorption from metals were 22% off, mostly too high, which passes, but is no better than guessing one value for all (rev-vdW-DF2 was 30% off, mostly too low, and misses). Without Au and Ag r²SCAN+rVV10's error is 32%, which would miss. The 31 on bare oxides and graphite were 18% off, which passes (rev-vdW-DF2 was 29% off, and misses). The 20 prefactors of desorption were 1.5 decades off, mostly too high, which only just passes, but is no better than guessing one value for all. The 16 free-energy barriers to a first reaction on metals were 26% off, mostly too low, which misses (rev-vdW-DF2 was 26% off, mostly too low, and misses). The 14 free-energy barriers to a layer's decomposition on metals were 51% off, mostly too high, which misses, and is no better than guessing one value for all (rev-vdW-DF2 was 50% off, and misses). The worst was four times too high, in a perfect layer that left its fragments no free site, and 3 more layers gave no value. The 10 chances that a precursor reacts at a collision were 4.2 decades off, too high in 8, which misses, and is no better than guessing one value for all (rev-vdW-DF2 was 4.0 decades off, too high in 8, and misses). About half of those references are our estimates from the dose that saturates a face, whereas the calculation is for its best site. The 12 chances that H₂ or CH₄ reacts at a collision with a metal were 1.6 decades off, too high in 12, which passes (rev-vdW-DF2 was 1.0 decades off, too high in 10, and passes). The 43 full layers' densities were 27% off, which misses. On metals the outcome was right for 42 of 43 molecules that react on heating, and 18 of 27 that leave whole, which misses. Another 5 of its slowest cases hadn't ended. No rate was checked for a precursor of Mo, Ru or Hf, on a native oxide, or for any precursor on a layer.", "In r²SCAN+rVV10, 39 bound states moved by 0.02 eV on average (1% of the binding), and by 0.2 eV at most. The tops of 34 fastest reactions moved by 0.11 eV (11% of the barrier): four were lower by 0.1 to 0.5 eV, and three were higher, the worst by 0.8 and 1.2 eV. Once a slower reaction's top fell by 0.5 eV, which made it the fastest. Both searches share their potentials and their rules for sites, so they can miss the same path.", "Outside the rates, energies are electronic ones, extrapolated to no smearing, with no zero-point, thermal or entropy terms and no spin–orbit coupling. They hold for this slab and coverage, and the slab's size wasn't varied for this case.", "The face is one ideal slab, without steps, defects or impurities other than any that its description names, and it carries one such molecule in each cell.", "These are calculated steps on ideal slabs, and no forecast of whether or where a film grows, even where the methods agree. A rule that we built on such steps called 22 of 50 published cases of selective deposition rightly (44%), where always saying “no selectivity” gets 25."], "doubts": ["Some of these results are doubtful; see the notes after them."], "binding": {"value": {"quantity": "adsorption energy, which is negative where it binds. With its sign turned it's the barrier to desorption, if none lies in the way of adsorption", "eV": {"r²SCAN+rVV10": -0.09, "HSE06-D3(BJ)": -0.12, "optB88-vdW": -0.12, "rev-vdW-DF2": -0.08, "ωB97M-V": -0.11}, "agreement": "The slab's 5 methods with dispersion agree on the sign, and span 0.04 eV, about a value near zero."}, "held_by": "no bond or hydrogen bond, going by distances", "shortest_distances_Å": {"its H to the face's Ti": 3.33}, "states": {"the surface alone": {"bonded_neighbours_Å": {"Ti43": "O71 1.74, O93 1.86, O6 1.94, O35 1.99, O41 2.00"}, "bader_charges_e": {"Ti43": 2.29}, "gap_eV": {"r²SCAN+rVV10": 1.93, "HSE06-D3(BJ)": 2.97}, "band_edges_from_the_vacuum_eV": {"r²SCAN+rVV10": {"highest_filled": -6.16, "lowest_empty": -4.23}, "HSE06-D3(BJ)": {"highest_filled": -6.72, "lowest_empty": -3.75}}, "dipole_e_Å": 0.59}, "the free molecule": {"bonded_neighbours_Å": {"H132": "H133 0.74", "H133": "H132 0.74"}, "bader_charges_e": {"H132": 0.0, "H133": 0.0}, "homo_lumo_gap_eV": {"r²SCAN+rVV10": 10.91, "HSE06-D3(BJ)": 11.49}}, "the bound molecule": {"bonded_neighbours_Å": {"Ti43": "O71 1.75, O93 1.86, O6 1.94, O35 1.99, O41 1.99", "H132": "H133 0.75", "H133": "H132 0.75"}, "bader_charges_e": {"Ti43": 2.29, "H132": 0.0, "H133": 0.0, "sum over the atoms from the gas": 0.0}, "gap_eV": {"r²SCAN+rVV10": 1.9, "HSE06-D3(BJ)": 2.95}, "dipole_e_Å": 0.56}}, "vibrations": {"method": "r²SCAN+rVV10, harmonic, with imaginary wavenumbers written as negative", "moving_atoms": "H2", "zero_point_energy_less_the_reactants_eV": 0.06, "wavenumbers_per_cm": [4369, 327, 289, 204, 146, 119]}, "positions_Å": "O6 -2.23 4.74 13.80; O35 -3.78 8.19 14.07; O41 -2.44 6.77 12.55; Ti43 -2.92 6.43 14.45; O71 -1.65 6.85 15.57; O93 -4.49 5.61 15.02; H132 -4.26 7.47 17.37; H133 -3.53 7.55 17.53"}, "reactions": [{"sort": "scission of its H–H bond across the fragment's bond to the face", "equation": "Ru(C₅H₅)(CO)₂* + H₂ → RuH(C₅H₅)(CO)₂* + H*, with that H on an atom that held the fragment, and then RuC₇H₆O₂ leaves to the gas", "reacting_bonds": {"where_the_path's_search_began": "with its hydrogen going to an O atom bonded to one Ru and one Ti", "bonds_to_form": ["H133–O115", "Ru117–H132"], "bonds_to_break": ["H132–H133"], "bonds_free_to_break_or_stay": ["Ru117–O115"]}, "outcome": "One saddle was found on the path. The by-product was then taken away and the rest relaxed by DFT, with no saddle for its leaving searched for.", "doubts": ["Some of these results are doubtful; see the notes after them."], "values": [{"quantity": "barrier, from the bound molecule to the highest saddle", "eV": {"r²SCAN+rVV10": 1.31, "HSE06-D3(BJ)": 1.32, "optB88-vdW": 1.3, "rev-vdW-DF2": 1.29, "ωB97M-V": 1.26}, "agreement": "The slab's 5 methods with dispersion span 0.06 eV, or 5% of r²SCAN+rVV10's value."}, {"quantity": "energy of the highest saddle, from the reactants apart", "eV": {"r²SCAN+rVV10": 1.22, "HSE06-D3(BJ)": 1.2, "optB88-vdW": 1.18, "rev-vdW-DF2": 1.21, "ωB97M-V": 1.14}, "agreement": "The slab's 5 methods with dispersion agree on the sign, and span 0.08 eV, or 7% of r²SCAN+rVV10's value."}, {"quantity": "reaction energy with all the products on the surface, from the reactants apart", "eV": {"r²SCAN+rVV10": -0.61, "HSE06-D3(BJ)": -0.74, "optB88-vdW": -0.43, "rev-vdW-DF2": -0.5, "ωB97M-V": -0.68}, "agreement": "The slab's 5 methods with dispersion agree on the sign, and span 0.31 eV, or 51% of r²SCAN+rVV10's value."}, {"quantity": "reaction energy with the by-product in the gas, from the reactants apart", "eV": {"r²SCAN+rVV10": 0.2, "HSE06-D3(BJ)": 0.26, "optB88-vdW": 0.52, "rev-vdW-DF2": 0.2, "ωB97M-V": 0.22}, "agreement": "The slab's 5 methods with dispersion agree on the sign, and span 0.32 eV, or 160% of r²SCAN+rVV10's value."}, {"quantity": "desorption energy of the by-product, which includes the surface's relaxation afterwards, with no barrier searched for", "eV": {"r²SCAN+rVV10": 0.81, "HSE06-D3(BJ)": 1.0, "optB88-vdW": 0.95, "rev-vdW-DF2": 0.7, "ωB97M-V": 0.9}, "agreement": "The slab's 5 methods with dispersion agree on the sign, and span 0.30 eV, or 37% of r²SCAN+rVV10's value."}], "notes": ["Where two minima follow each other on the path, the saddle between them wasn't located. They can differ in conformation or in bonding."], "states": [{"state": "the path's start", "is": "a minimum", "energy_eV": -0.07, "lengths_Å": {"H133–O115": 6.16, "Ru117–H132": 5.6, "H132–H133": 0.74, "Ru117–O115": 2.03}}, {"state": "intermediate 1", "is": "a minimum", "energy_eV": -0.09, "lengths_Å": {"H133–O115": 3.23, "Ru117–H132": 4.15, "H132–H133": 0.75, "Ru117–O115": 2.04}, "bonded_neighbours_Å": {"O115": "Ti100 1.71, Ru117 2.04", "Ru117": "C128 1.87, C130 1.87, C121 2.22, C120 2.23, C119 2.26, C122 2.27, C118 2.27, O115 2.04", "H132": "H133 0.75", "H133": "H132 0.75"}, "bader_charges_e": {"O115": -1.02, "Ru117": 1.05, "H132": 0.0, "H133": 0.0, "sum over the atoms from the gas": 0.0}, "gap_eV": {"r²SCAN+rVV10": 1.9, "HSE06-D3(BJ)": 2.95}, "dipole_e_Å": 0.56}, {"state": "the saddle", "is": "a saddle", "energy_eV": 1.22, "lengths_Å": {"H133–O115": 1.97, "Ru117–H132": 2.31, "H132–H133": 0.77, "Ru117–O115": 2.6}, "angles_deg": {"H132–H133–O115": 156, "Ru117–O115–H133": 58, "H133–H132–Ru117": 80, "O115–Ru117–H132": 66}, "imaginary_wavenumber_per_cm": 356, "bonded_neighbours_Å": {"O115": "Ti100 1.68", "Ru117": "C130 1.86, C128 1.90, C120 2.17, C121 2.19, C122 2.24, C118 2.29, C119 2.29", "H132": "H133 0.77", "H133": "H132 0.77"}, "bader_charges_e": {"O115": -1.02, "Ru117": 0.96, "H132": -0.06, "H133": 0.09, "sum over the atoms from the gas": 0.02}, "gap_eV": {"r²SCAN+rVV10": 2.15, "HSE06-D3(BJ)": 3.2}, "dipole_e_Å": 0.72}, {"state": "intermediate 2", "is": "a minimum", "energy_eV": -0.59, "lengths_Å": {"H133–O115": 0.97, "Ru117–H132": 1.6, "H132–H133": 1.79, "Ru117–O115": 3.49}, "bonded_neighbours_Å": {"O115": "H133 0.97, Ti100 1.77", "Ru117": "H132 1.60, C130 1.86, C128 1.86, C122 2.26, C118 2.27, C121 2.28, C119 2.28, C120 2.31", "H132": "Ru117 1.60", "H133": "O115 0.97"}, "bader_charges_e": {"O115": -1.17, "Ru117": 0.77, "H132": -0.16, "H133": 0.61, "sum over the atoms from the gas": 0.45}, "gap_eV": {"r²SCAN+rVV10": 1.86, "HSE06-D3(BJ)": 2.77}, "dipole_e_Å": 0.14}, {"state": "the path's end", "is": "a minimum", "energy_eV": -0.61, "lengths_Å": {"H133–O115": 0.97, "Ru117–H132": 1.6, "H132–H133": 1.82, "Ru117–O115": 3.48}, "bonded_neighbours_Å": {"O115": "H133 0.97, Ti100 1.77", "Ru117": "H132 1.60, C128 1.86, C130 1.86, C122 2.26, C118 2.27, C121 2.28, C119 2.28, C120 2.29", "H132": "Ru117 1.60", "H133": "O115 0.97"}, "bader_charges_e": {"O115": -1.17, "Ru117": 0.77, "H132": -0.16, "H133": 0.62, "sum over the atoms from the gas": 0.45}, "gap_eV": {"r²SCAN+rVV10": 1.9, "HSE06-D3(BJ)": 2.83}, "dipole_e_Å": 0.2}, {"state": "the product without its by-product", "bonded_neighbours_Å": {"O115": "H133 0.96, Ti100 1.81", "H133": "O115 0.96"}, "bader_charges_e": {"O115": -1.14, "H133": 0.6}, "gap_eV": {"r²SCAN+rVV10": 3.22, "HSE06-D3(BJ)": 4.4}, "dipole_e_Å": 0.31}], "vibrations_at_its_top": {"method": "r²SCAN+rVV10, harmonic, with imaginary wavenumbers written as negative", "moving_atoms": "CH2O2Ru", "zero_point_energy_less_the_reactants_eV": 0.08, "wavenumbers_per_cm": [3999, 2061, 780, 727, 554, 549, 515, 462, 437, 266, 253, 241, 217, 197, 177, 76, 69, -358]}, "positions_Å": {"the saddle": "Ti100 -0.41 8.35 15.46; O115 -0.87 9.26 16.80; Ru117 -2.29 11.07 18.02; C118 -3.29 10.80 15.99; C119 -2.53 11.97 15.93; C120 -2.99 12.84 16.98; C121 -4.12 12.20 17.61; C122 -4.29 10.93 17.02; C128 -0.48 11.57 18.30; C130 -2.62 11.27 19.84; H132 -2.58 8.93 18.84; H133 -2.05 8.80 18.30", "the product without its by-product": "Ti100 -0.39 8.28 15.30; O115 -0.87 9.15 16.82; H133 -1.68 8.98 17.29"}, "notes_on_the_results": {"doubts": ["Its by-product was taken away and the rest relaxed. A short scan of any bond that held it met nothing harder than the reaction itself, but no saddle was searched for, so the rate is an upper limit."]}}, {"sort": "transfer of its hydrogen to the fragment's C₅H₅", "equation": "Ru(C₅H₅)(CO)₂* + H₂ → RuH(CO)₂* + CpH", "reacting_bonds": {"where_the_path's_search_began": "at the grafted Ru, with the molecule's hydrogen going straight to the C₅H₅", "bonds_to_form": ["H133–C118", "Ru117–H132"], "bonds_to_break": ["H132–H133"], "bonds_free_to_break_or_stay": ["Ru117–C118", "Ru117–C119", "Ru117–C120", "Ru117–C121", "Ru117–C122"]}, "outcome": "One saddle was found on the path.", "values": [{"quantity": "barrier, from the bound molecule to the highest saddle", "eV": {"r²SCAN+rVV10": 2.34, "HSE06-D3(BJ)": 2.41, "optB88-vdW": 2.32, "rev-vdW-DF2": 2.27, "ωB97M-V": 2.86}, "agreement": "The slab's 5 methods with dispersion span 0.59 eV, or 25% of r²SCAN+rVV10's value."}, {"quantity": "energy of the highest saddle, from the reactants apart", "eV": {"r²SCAN+rVV10": 2.25, "HSE06-D3(BJ)": 2.29, "optB88-vdW": 2.2, "rev-vdW-DF2": 2.19, "ωB97M-V": 2.75}, "agreement": "The slab's 5 methods with dispersion agree on the sign, and span 0.56 eV, or 25% of r²SCAN+rVV10's value."}, {"quantity": "reaction energy with all the products on the surface, from the reactants apart", "eV": {"r²SCAN+rVV10": 0.6, "HSE06-D3(BJ)": 0.56, "optB88-vdW": 0.59, "rev-vdW-DF2": 0.6, "ωB97M-V": 0.62}, "agreement": "The slab's 5 methods with dispersion agree on the sign, and span 0.06 eV, or 10% of r²SCAN+rVV10's value."}, {"quantity": "reaction energy with the by-product in the gas, from the reactants apart", "eV": {"r²SCAN+rVV10": 2.58, "HSE06-D3(BJ)": 2.53, "optB88-vdW": 2.6, "rev-vdW-DF2": 2.54, "ωB97M-V": 2.6}, "agreement": "The slab's 5 methods with dispersion agree on the sign, and span 0.07 eV, or 3% of r²SCAN+rVV10's value."}, {"quantity": "desorption energy of the by-product, which includes the surface's relaxation afterwards, with no barrier searched for", "eV": {"r²SCAN+rVV10": 1.97, "HSE06-D3(BJ)": 1.97, "optB88-vdW": 2.01, "rev-vdW-DF2": 1.94, "ωB97M-V": 1.99}, "agreement": "The slab's 5 methods with dispersion agree on the sign, and span 0.07 eV, or 4% of r²SCAN+rVV10's value."}], "notes": ["Where two minima follow each other on the path, the saddle between them wasn't located. They can differ in conformation or in bonding.", "HSE06-D3(BJ)'s values are less sure, since the program warned of the saddle and the surface after the step (dispersion reference change, unconfirmed state)."], "states": [{"state": "the saddle", "is": "a saddle", "energy_eV": 2.25, "lengths_Å": {"H133–C118": 1.36, "Ru117–H132": 1.75, "H132–H133": 1.08, "Ru117–C118": 3.0, "Ru117–C119": 3.53, "Ru117–C120": 3.23, "Ru117–C121": 2.52, "Ru117–C122": 2.3}, "angles_deg": {"H132–H133–C118": 163, "Ru117–C118–H133": 42, "H133–H132–Ru117": 99, "C118–Ru117–H132": 54, "C119–Ru117–H132": 52, "C120–Ru117–H132": 71, "C121–Ru117–H132": 92, "C122–Ru117–H132": 83}, "imaginary_wavenumber_per_cm": 1151, "bonded_neighbours_Å": {"Ru117": "H132 1.75, C130 1.80, C128 1.90, C122 2.30, C121 2.52, O115 1.98", "C118": "H123 1.08, H133 1.36, C119 1.41, C122 1.49", "C119": "H124 1.08, C120 1.40, C118 1.41", "C120": "H125 1.08, C121 1.40, C119 1.40", "C121": "H126 1.08, C120 1.40, C122 1.42, Ru117 2.52", "C122": "H127 1.08, C121 1.42, C118 1.49, Ru117 2.30", "H132": "Ru117 1.75", "H133": "C118 1.36"}, "bader_charges_e": {"Ru117": 1.07, "C118": -0.15, "C119": -0.02, "C120": -0.05, "C121": -0.09, "C122": -0.14, "H132": -0.28, "H133": 0.24}, "gap_eV": {"r²SCAN+rVV10": 1.86, "HSE06-D3(BJ)": 2.8}, "dipole_e_Å": 0.63}, {"state": "the path's end", "is": "a minimum", "energy_eV": 0.6, "lengths_Å": {"H133–C118": 1.08, "Ru117–H132": 1.62, "H132–H133": 2.22, "Ru117–C118": 2.83, "Ru117–C119": 2.47, "Ru117–C120": 2.31, "Ru117–C121": 2.17, "Ru117–C122": 2.23}, "bonded_neighbours_Å": {"Ru117": "H132 1.62, C130 1.85, C128 2.00, C121 2.17, C122 2.23, C120 2.31, C119 2.47, O115 2.03", "C118": "H133 1.08, H123 1.10, C122 1.51, C119 1.51", "C119": "H124 1.08, C120 1.38, C118 1.51, Ru117 2.47", "C120": "H125 1.08, C119 1.38, C121 1.46, Ru117 2.31", "C121": "H126 1.08, C122 1.41, C120 1.46, Ru117 2.17", "C122": "H127 1.08, C121 1.41, C118 1.51, Ru117 2.23", "H132": "Ru117 1.62", "H133": "C118 1.08"}, "bader_charges_e": {"Ru117": 1.01, "C118": 0.09, "C119": -0.08, "C120": -0.11, "C121": -0.11, "C122": -0.09, "H132": -0.16, "H133": 0.04}, "gap_eV": {"r²SCAN+rVV10": 2.14, "HSE06-D3(BJ)": 3.22}, "dipole_e_Å": 0.7}, {"state": "the surface after the step", "is": "a minimum", "lengths_Å": {"Ru117–H132": 1.64}, "bonded_neighbours_Å": {"Ru117": "H132 1.64, C130 1.83, C128 1.98, O115 1.96, O102 2.20", "H132": "Ru117 1.64"}, "bader_charges_e": {"Ru117": 1.1, "H132": -0.24}, "gap_eV": {"r²SCAN+rVV10": 1.72, "HSE06-D3(BJ)": 2.84}, "band_edges_from_the_vacuum_eV": {"r²SCAN+rVV10": {"highest_filled": -6.39, "lowest_empty": -4.67}, "HSE06-D3(BJ)": {"highest_filled": -7.01, "lowest_empty": -4.16}}, "dipole_e_Å": 0.25, "other_bonds_since_the_reactants": "O102–Ru117 formed"}]}], "rates": {"about": "Rates are by transition-state theory, from each named method's energies on r²SCAN+rVV10's structures, with a value for each temperature. The spread is the range of the methods' logarithms. rev-vdW-DF2 and optB88-vdW are close kin, so their agreement shows little. Gases are ideal, with their translation, rigid rotation, symmetry number and spin. Calculated vibrations are r²SCAN+rVV10's harmonic ones, of the whole molecule and of the surface's light atoms that it engages. A small imaginary one counts as real, and any under 50 cm⁻¹ is raised to that. Estimated vibrations come from a rule of ours, which turns a gas's rigid motions into soft vibrations and is fitted to calculated ones, so their prefactors are only typical ones. On 919 calculated states, most of them outside that fit, it misses the free energy's thermal part by 12% on average (about 13-fold in a rate at 280 °C), and by far more with bulky ligands, so it's shifted to match a like calculated state where there is one. Where H₂ meets a precursor's fragment, the estimate for a top or an added product is instead the median of the like calculated ones, which misses those by 7% on average. Every site is taken to cover 0.2 nm², to match the calculated one, to ignore its neighbours and to trap each molecule that strikes it while it's empty. Desorption follows from that by detailed balance. “At once” marks a constant over kT/h, about 10¹³ s⁻¹, where this theory fails and no spread is given. A reaction's rate is how fast an unreacted site is converted for good, if that were its only reaction. A product can fall back until its by-product leaves, or until a further step uses it up, which is assumed to take a second. Only the time that a site spends unreacted is counted, so a rate can exceed that step's. The rate includes the wait for a molecule, so it can't exceed the collisions, and methods that all reach that limit may still differ on the barrier. Tunnelling, other conformers and a weakly bound molecule's free gliding are left out, so the spread isn't the whole error. These are single steps on an ideal face, and not rates of growth.", "celsius": [150, 250, 350, 450], "gas_pressure_Pa": 10, "log10_collisions_with_a_site_per_second": [5.3, 5.2, 5.2, 5.1], "the_whole_molecule": {"vibrations": "calculated", "entropy_of_adsorption_J_per_mol_K_at_250_C_and_1_bar": -80, "desorption": {"log10_rate_constant_per_second": {"r²SCAN+rVV10": ["at once", "at once", "at once", 13.2], "rev-vdW-DF2": ["at once", "at once", "at once", "at once"], "optB88-vdW": [12.9, 12.9, 13.0, 13.0], "HSE06-D3(BJ)": [12.9, 13.0, 13.0, 13.0], "ωB97M-V": [12.9, 13.0, 13.0, 13.0]}}, "log10_share_of_sites_taken_if_it_did_not_react": {"r²SCAN+rVV10": [-7.9, -8.0, -8.0, -8.0], "rev-vdW-DF2": [-8.0, -8.1, -8.1, -8.1], "optB88-vdW": [-7.6, -7.7, -7.8, -7.8], "HSE06-D3(BJ)": [-7.6, -7.7, -7.8, -7.8], "ωB97M-V": [-7.7, -7.8, -7.8, -7.9], "spread": [0.4, 0.4, 0.3, 0.3]}}, "reactions": [{"equation": "Ru(C₅H₅)(CO)₂* + H₂ → RuH(C₅H₅)(CO)₂* + H*, with that H on an atom that held the fragment, and then RuC₇H₆O₂ leaves to the gas", "vibrations": "calculated", "over_its_transition_state_from_the_bound_molecule": {"log10_prefactor_per_second_at_250_C": 11.7, "arrhenius_activation_energy_eV_at_250_C": {"r²SCAN+rVV10": 1.3, "rev-vdW-DF2": 1.28, "optB88-vdW": 1.29, "HSE06-D3(BJ)": 1.31, "ωB97M-V": 1.25}, "log10_rate_constant_per_second": {"r²SCAN+rVV10": [-3.8, -0.8, 1.2, 2.7], "rev-vdW-DF2": [-3.5, -0.6, 1.4, 2.8], "optB88-vdW": [-3.6, -0.7, 1.3, 2.8], "HSE06-D3(BJ)": [-3.9, -0.9, 1.1, 2.6], "ωB97M-V": [-3.1, -0.3, 1.7, 3.0], "spread": [0.8, 0.6, 0.6, 0.4]}}, "log10_reverse_rate_constant_per_second": {"r²SCAN+rVV10": [-7.4, -3.4, -0.7, 1.3], "rev-vdW-DF2": [-6.0, -2.2, 0.3, 2.2], "optB88-vdW": [-4.8, -1.3, 1.1, 2.9], "HSE06-D3(BJ)": [-8.9, -4.6, -1.7, 0.5], "ωB97M-V": [-7.3, -3.3, -0.6, 1.4], "spread": [4.1, 3.3, 2.8, 2.4]}, "desorption_of_its_by_product": {"log10_prefactor_per_second_at_250_C": 18.2, "arrhenius_activation_energy_eV_at_250_C": {"r²SCAN+rVV10": 0.71, "rev-vdW-DF2": 0.6, "optB88-vdW": 0.85, "HSE06-D3(BJ)": 0.9, "ωB97M-V": 0.8}, "log10_rate_constant_per_second": {"r²SCAN+rVV10": [9.6, 11.3, 12.4, 13.1], "rev-vdW-DF2": [11.0, 12.4, "at once", "at once"], "optB88-vdW": [8.0, 10.0, 11.3, 12.2], "HSE06-D3(BJ)": [7.4, 9.5, 10.8, 11.8], "ωB97M-V": [8.6, 10.4, 11.7, 12.5], "spread": [3.6, 2.9, null, null]}}, "log10_chance_that_a_colliding_molecule_reacts_before_it_leaves": {"r²SCAN+rVV10": [-17.0, -14.0, -12.0, -10.5], "rev-vdW-DF2": [-16.8, -13.9, -11.9, -10.4], "optB88-vdW": [-16.5, -13.6, -11.6, -10.2], "HSE06-D3(BJ)": [-16.8, -13.9, -11.9, -10.4], "ωB97M-V": [-16.0, -13.2, -11.3, -9.9], "spread": [1.0, 0.8, 0.7, 0.6]}, "log10_rate_per_site_per_second_if_it_were_the_only_reaction": {"r²SCAN+rVV10": [-11.7, -8.8, -6.8, -5.4], "rev-vdW-DF2": [-11.6, -8.7, -6.7, -5.3], "optB88-vdW": [-11.2, -8.4, -6.5, -5.1], "HSE06-D3(BJ)": [-11.5, -8.6, -6.7, -5.2], "ωB97M-V": [-10.8, -8.0, -6.2, -4.8], "spread": [0.9, 0.8, 0.6, 0.6]}}, {"equation": "Ru(C₅H₅)(CO)₂* + H₂ → RuH(CO)₂* + CpH", "vibrations": "calculated and estimated", "over_its_transition_state_from_the_bound_molecule": {"log10_prefactor_per_second_at_250_C": 10.7, "log10_rate_constant_per_second": {"r²SCAN+rVV10": [-16.8, -11.5, -7.9, -5.4], "rev-vdW-DF2": [-16.0, -10.9, -7.4, -4.9], "optB88-vdW": [-16.5, -11.3, -7.8, -5.2], "HSE06-D3(BJ)": [-17.6, -12.2, -8.5, -5.9], "ωB97M-V": [-23.1, -16.6, -12.2, -9.1], "spread": [7.1, 5.7, 4.8, 4.2]}}, "log10_rate_per_site_per_second_if_it_were_the_only_reaction": {"r²SCAN+rVV10": [-24.7, -19.5, -16.0, -13.4], "rev-vdW-DF2": [-24.0, -18.9, -15.5, -13.0], "optB88-vdW": [-24.1, -19.0, -15.6, -13.1], "HSE06-D3(BJ)": [-25.3, -20.0, -16.3, -13.7], "ωB97M-V": [-30.7, -24.4, -20.0, -16.9], "spread": [6.7, 5.5, 4.5, 3.9]}}]}, "notes_on_the_results": {"doubts": ["This is one patch of 1.5 nm² of one glass, whose sites differ from each other and from other patches'. It has a hollow about 5 Å deep. In r²SCAN+rVV10 its three water molecules gain 1.35, 1.05 and 0.44 eV in turn, so the last is too weakly bound to stay even in moist air, and the second would probably desorb in a hot, dry reactor.", "The fragment is taken as given. By r²SCAN+rVV10 at 250 °C and 10 Pa it forms at 10^-2.8 s⁻¹ for each site.", "D3's coefficients for Ru switch near these structures, by a step of about 0.10 eV for each such atom, so HSE06-D3(BJ)'s values are less sure."]}, "run_times": ["r²SCAN+rVV10 relaxation, with the learned potential PET-MAD choosing the steps, 9 runs (117 to 133 atoms): 99 to 663 s each on 16 vCPUs (AMD EPYC, Intel Xeon).", "r²SCAN+rVV10 single point, with a search for lower electronic states, 18 runs (117 to 133 atoms): 113 to 1,042 s each on 16 vCPUs (AMD EPYC, Intel Xeon).", "r²SCAN+rVV10 relaxation of a molecule in the DFT code, with the learned potential PET-MAD choosing the steps, 3 runs (2 to 16 atoms): 13 to 43 s each on 8 vCPUs (AMD EPYC).", "r²SCAN+rVV10 single point of a molecule in the DFT code, with a search for lower electronic states, 3 runs (2 to 16 atoms): 18 to 58 s each on 8 vCPUs (AMD EPYC).", "search for the step's paths with the learned potential PET-MAD and D3(BJ), 2 runs (133 atoms): 2,515 to 7,897 s each on 16 vCPUs (AMD EPYC).", "first guesses at the step's saddles with the learned potential PET-MAD and D3(BJ), 2 runs (133 atoms): 701 to 709 s each on 16 vCPUs (AMD EPYC).", "searches for saddles and their ends with a learned potential, and not DFT, 6 runs (133 atoms): 9 to 258 s each on one shared H100.", "turning groups about their bonds, with no energies, 2 runs: 3 s each on 4 vCPUs (AMD EPYC).", "checks of the proposed structures with the learned potential PET-MAD and D3(BJ), 2 runs (133 atoms): 731 to 878 s each on 8 vCPUs (AMD EPYC).", "r²SCAN+rVV10 search for saddles and their ends in the DFT code, with the learned potential PET-MAD choosing the steps, 2 runs (133 atoms): 2,220 to 8,845 s each on 32 vCPUs (AMD EPYC, Intel Xeon).", "anneals by molecular dynamics, and relaxations with a learned potential, and not DFT, 2 runs (122 to 133 atoms): 39 to 79 s each on one shared H100.", "rev-vdW-DF2 single point of a molecule in the DFT code, with a search for lower electronic states, 3 runs (2 to 16 atoms): 10 to 43 s each on 8 vCPUs (AMD EPYC).", "optB88-vdW single point of a molecule in the DFT code, with a search for lower electronic states, 3 runs (2 to 16 atoms): 10 to 43 s each on 8 vCPUs (AMD EPYC).", "HSE06-D3(BJ) single point of a molecule in the DFT code, with a search for lower electronic states, 2 runs (2 to 11 atoms): 9 to 43 s each on 8 vCPUs (AMD EPYC).", "ωB97M-V single point of a molecule in the DFT code, with a search for lower electronic states, 2 runs (2 to 11 atoms): 25 to 93 s each on 8 vCPUs (AMD EPYC).", "rev-vdW-DF2 single point, with a search for lower electronic states, 2 runs (117 to 131 atoms): 50 to 129 s each on 16 vCPUs (AMD EPYC, Intel Xeon).", "optB88-vdW single point, with a search for lower electronic states, 2 runs (117 to 131 atoms): 79 to 219 s each on 16 vCPUs (AMD EPYC, Intel Xeon).", "HSE06-D3(BJ) single point, with a search for lower electronic states, 2 runs (117 to 131 atoms): 360 to 1,471 s each on 16 vCPUs (AMD EPYC, Intel Xeon).", "ωB97M-V single point, with a search for lower electronic states, 2 runs (117 to 131 atoms): 2,921 to 4,037 s each on 16 vCPUs (Intel Xeon).", "rev-vdW-DF2 single points on 4 structures in the DFT code, with a search for lower electronic states, 2 runs (133 atoms): 457 to 832 s each on 16 vCPUs (AMD EPYC, Intel Xeon).", "optB88-vdW single points on 4 structures in the DFT code, with a search for lower electronic states, 2 runs (133 atoms): 234 to 474 s each on 16 vCPUs (AMD EPYC, Intel Xeon).", "HSE06-D3(BJ) single points on 4 structures in the DFT code, with a search for lower electronic states, 2 runs (133 atoms): 3,160 to 3,983 s each on 16 vCPUs (AMD EPYC, Intel Xeon).", "a run of the DFT code that needed more memory, 2 runs (122 to 133 atoms): 1,324 to 7,576 s each on 16 vCPUs (AMD EPYC, Intel Xeon).", "ωB97M-V single points on 4 structures in the DFT code, with a search for lower electronic states, 2 runs (133 atoms): 6,075 to 10,873 s each on 32 vCPUs (AMD EPYC, Intel Xeon).", "r²SCAN+rVV10 force constants by finite differences in the DFT code, 8 runs (117 to 133 atoms): 221 to 1,046 s each on 16 vCPUs (AMD EPYC, Intel Xeon).", "r²SCAN+rVV10 force constants by finite differences in the DFT code, 2 runs (2 to 16 atoms): 25 to 535 s each on 8 vCPUs (AMD EPYC).", "HSE06-D3(BJ) single point of a molecule in the DFT code, with a search for lower electronic states (16 atoms): 29 s on 16 vCPUs (AMD EPYC).", "ωB97M-V single point of a molecule in the DFT code, with a search for lower electronic states (16 atoms): 120 s on 16 vCPUs (AMD EPYC)."]}